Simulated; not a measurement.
{"formula": "Ba2H2Po", "space_group": "I4/mmm", "property": "Bader charges", "method": {"name": "r²SCAN+rVV10, with Bader's analysis of the density", "program": "our DFT code", "known_error": "In our tests on over 100 crystals, our DFT code's and VASP's mean charges of an element differed by 0.01 e in the median, and by about 0.3 e at most, in perchlorates, where our DFT code's match a calculation with all the electrons."}, "notes": ["A Bader charge is not an oxidation state: in a salt it's usually smaller, and in an alloy it also counts how the atoms share the space.", "Our own script averages the atoms' charges, and gives any maximum of the density on a bond between two like atoms of a non-metal or metalloid to those atoms.", "The values leave out spin–orbit coupling.", "The remaining notes are on the crystal's structure and ground state.", "Nearly all the compounds of Po from which the hull is built are copies of like elements' compounds, so a missing competing phase is likelier than usual.", "Without spin–orbit coupling, the gap in r²SCAN+rVV10 of a compound of Pb, Bi or Po can be far wider than the real one, as it is in PbTe and Bi₂Te₃.", "With spin–orbit coupling a gap in r²SCAN+rVV10 is usually too narrow, so it needn't be nearer the real one than the gap without."], "structure": {"cell": {"a": 4.463, "c": 13.735}, "sites": [["Ba", "4e", 0, 0, 0.3552], ["H", "4d", 0, 0.5, 0.25], ["Po", "2a", 0, 0, 0]], "relaxed_in": "r²SCAN+rVV10", "starting_structure": "a guess, made by putting other elements into another crystal's structure, with its cell estimated from like compounds, by learned potentials and a fit to DFT's volumes"}, "values": {"mean_charges_e": {"Ba": 1.39, "H": -0.73, "Po": -1.33}, "mean_basin_volumes_Å3": {"Ba": 28.3, "H": 13.5, "Po": 53.2}}, "ground_state": {"method": "r²SCAN+rVV10", "program": "our DFT code", "energy_above_hull_meV_per_atom": 0, "magnetic_order": "none"}, "run_times": {"this_property": ["Our DFT code, r²SCAN+rVV10 single point with Bader charges (5 atoms, 288 k-points): 8 s on 4 vCPUs (AMD EPYC)."]}}